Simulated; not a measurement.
{"formula": "Ga2SnTe", "space_group": "I-42d", "property": "piezoelectric response", "method": {"name": "r²SCAN+rVV10, from the Berry phases and stresses of strained cells, the Born charges and the vibrations at Γ, at 0 K, with the response to a field in r²SCAN", "program": "dft", "known_error": "In our tests of r²SCAN on three crystals like wurtzite, d₃₃ was 2 to 20% from the measured one, and a soft crystal's coefficients, or those whose electrons' and atoms' parts largely cancel, can be much further off."}, "notes": ["The coefficients are the independent ones of one domain, in Voigt's notation, with x along a and y in the plane of a and b. e is for a held strain, and d for a free crystal.", "The remaining notes are on the crystal's structure and ground state.", "The ground state's two gaps alone don't show whether spin–orbit coupling has inverted the bands.", "With spin–orbit coupling a gap in r²SCAN+rVV10 is usually too narrow, unless the bands are inverted, so it needn't be nearer the real one than the gap without."], "caution": "Some of these results are doubtful; see the notes after them.", "values": {"largest_longitudinal_e_C_per_m2": 0.43, "largest_longitudinal_d_pC_per_N": 6.2, "largest_shear_d_pC_per_N": 10.9, "size_of_hydrostatic_d_pC_per_N": 0.0, "largest_longitudinal_g_mV_m_per_N": 36.6, "largest_thickness_coupling_k2_percent": 1.2, "largest_shear_thickness_coupling_k2_percent": 2.4, "largest_clamped_film_e31f_C_per_m2": 0.37, "largest_harvesting_figure_GPa": 0.8, "e_C_per_m2": {"e14": 0.37, "e36": 0.37}, "d_pC_per_N": {"d14": 10.9, "d36": 10.4}, "elastic_constants_GPa": {"C11": 70.5, "C12": 36.6, "C13": 33.8, "C33": 71.9, "C44": 33.7, "C66": 35.9}}, "structure": {"cell": {"a": 6.16, "c": 12.425}, "sites": [["Ga", "8d", 0.2319, 0.25, 0.125], ["Sn", "4a", 0, 0, 0], ["Te", "4b", 0, 0, 0.5]], "relaxed_in": "r²SCAN+rVV10", "starting_structure": "a calculated one from the Alexandria database"}, "ground_state": {"method": "r²SCAN+rVV10", "program": "dft", "energy_above_hull_meV_per_atom": 41, "magnetic_order": "none"}, "notes_on_the_results": {"notes": ["The longitudinal e is largest in size along (x, y, z) = (0.58, 0.58, 0.58), at +0.43 C/m². Of that, +0.88 comes from the electrons with the atoms held, and −0.45 from the atoms' shifts.", "A plate's most nearly longitudinal thickness vibration has a coupling k² of up to 1.2%, with the plate's normal along (x, y, z) = (0.58, 0.58, 0.58). Along it, the static permittivity with the cell held is 18.7, and the stiffness against stretching is 93 GPa. A shear thickness vibration's k² is up to 2.4%, with the normal along the lattice's [110]. Its motion is along (x, y, z) = (0.00, 0.00, 1.00), with an e of 0.37 C/m² in size and a stiffness at zero field of 33.7 GPa. The static permittivity along that normal is 18.3.", "In a film that its substrate holds in the plane, the transverse coefficient e₃₁,f, which is the charge on its faces for a stretch in the plane, is up to 0.37 C/m² in size, with the film's normal along c. With that normal, e₃₁,f is −0.37 C/m² for a stretch along (x, y, z) = (0.71, −0.71, 0.00), against +0.37 for one across that. Of the −0.37, −0.76 comes from the electrons with the atoms held, and +0.39 from the atoms' shifts, to which the vibration at 154 cm⁻¹ (61% Ga and 38% Te, by kinetic energy) gives +0.23. The harvesting figure e₃₁,f²/ε is up to 0.8 GPa, with the normal along a, where the film's relative permittivity is 18.3.", "In size, the largest longitudinal d is 6.2 pC/N, along (x, y, z) = (0.58, 0.58, 0.58). The largest voltage coefficient g of a plate with electrodes on its faces, which is d over the free crystal's permittivity, both along its normal, is 36.6 mV m/N, along (x, y, z) = (0.58, 0.58, 0.57). The largest shear coefficient of any cut is 10.9 pC/N in size, with the field along a, and the shear in the plane normal to the field. The crystal isn't polar, so an equal pressure on all sides gives no polarisation.", "Spin–orbit coupling may invert the bands, and these values, which leave it out, could then be far off.", "The remaining notes are on the crystal's structure and ground state.", "In r²SCAN+rVV10, a gap as narrow as this crystal's is often half the real one, or less."]}, "run_times": {"this_property": ["r²SCAN+rVV10 finite-difference Γ-point phonons with their ground state (8 atoms, 144 k-points): 2.1 min on 4 vCPUs (Intel Xeon 6975P-C).", "r²SCAN DFPT permittivity and Born charges with their ground state (8 atoms, 144 k-points, further k-points of its own for the field's response): 2.6 min on 4 vCPUs (AMD EPYC 9R45).", "r²SCAN+rVV10 single point with Berry-phase polarisation, 5 runs (8 atoms, 8×8×8 k-mesh): 2.2 to 4.7 min each on 4 vCPUs, summing to 16 min.", "Together these used 85 vCPU-minutes."]}}